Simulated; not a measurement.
{"formula": "Ti6In2O", "space_group": "Fm-3m", "property": "Bader charges", "method": {"name": "r²SCAN, with Bader's analysis of the density", "program": "our DFT code", "known_error": "In our tests on over 100 crystals, our DFT code's and VASP's mean charges of an element differed by 0.01 e in the median, and by about 0.3 e at most, in perchlorates, where our DFT code's match a calculation with all the electrons."}, "notes": ["A Bader charge is not an oxidation state: in a salt it's usually smaller, and in an alloy it also counts how the atoms share the space.", "Our own script averages the atoms' charges, and gives any maximum of the density on a bond between two like atoms of a non-metal or metalloid to those atoms.", "The remaining notes are on the crystal's structure and ground state.", "In an intermetallic compound, boride, carbide or silicide of a transition metal, the gap in r²SCAN can be too wide as well as too narrow."], "caution": "The crystal's structure or ground state is in some doubt; see the notes after the results.", "values": {"mean_charges_e": {"Ti": 0.78, "In": -1.56, "O": -1.54}, "mean_basin_volumes_Å3": {"Ti": 13.3, "In": 26.9, "O": 10.9}}, "structure": {"cell": {"a": 8.329}, "sites": [["Ti", "24e", 0.2599, 0, 0], ["In", "8c", 0.25, 0.25, 0.25], ["O", "4a", 0, 0, 0]], "relaxed_in": "r²SCAN", "starting_structure": "a calculated one from the Alexandria database"}, "ground_state": {"method": "r²SCAN", "program": "our DFT code", "energy_above_hull_meV_per_atom": 29, "magnetic_order": "none"}, "notes_on_the_results": {"notes": ["The remaining notes are on the crystal's structure and ground state.", "The crystal lies 29 meV per atom above another structure of this formula, one from OQMD in space group C2/m."]}, "run_times": {"this_property": ["Our DFT code, r²SCAN single point with Bader charges (9 atoms, 7×7×7 k-mesh): 14 s on 4 vCPUs (AMD EPYC)."]}}